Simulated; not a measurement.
{"formula": "YZrAu4", "space_group": "P4/mmm", "property": "orbital make-up of the electronic states", "method": {"name": "r²SCAN, with Löwdin's projections of the states", "program": "our DFT code", "known_error": "In our tests on 61 crystals, our DFT code and VASP agreed within 0.05 eV on a centre and 1 point on a share nine times in ten, but another choice of orbitals often changes a share by 10 to 60% of itself, and typically moves a centre by 0.1 eV, or by 0.3 for an early metal's d and 0.7 for a metal's p."}, "notes": ["Our DFT code projects the states on free atoms' orbitals, made orthogonal by Löwdin's method, and our own script averages over energy, so counts and shares are approximate.", "A shell's centre is the mean energy of the middle 80% of its filled states, over all its element's atoms, and its marks are the means around their 10% and 90% points. Its count includes its share of the bonds, so a formally empty shell has one too.", "Energies are from the Fermi level, and states are counted down to −12 eV, or −17 for Y 4d and Zr 4d. A shell may have gaps between its marks, so its centre is a mean and needn't be a level. Weight in a distant band can pull a mark far out, and the centre too.", "Densities of states are of both spins, and are converged to about 5%, except beside narrow peaks and in dips. Those at the Fermi level are averaged over about 0.1 eV, so beside a steep edge they take in its tail.", "The rest of the states lies in shells that aren't named, such as most elements' outer s, or in no orbital, as between the atoms. Most metals' empty p shells aren't projected on, so their neighbours' counts and shares take in part of that weight.", "The d shell of Y is wide enough to take in part of the neighbours' states, so its weight in the filled states and at the Fermi level can be too high.", "These states are calculated without spin–orbit coupling, which would split Au 5d."], "values": {"filled_shells": {"Y 4d": {"electrons_per_atom": 2.3, "centre_eV": -3.04, "lower_mark_eV": -6.4, "upper_mark_eV": -0.5}, "Zr 4d": {"electrons_per_atom": 3.1, "centre_eV": -2.96, "lower_mark_eV": -6.5, "upper_mark_eV": -0.3}, "Au 5d": {"electrons_per_atom": 9.6, "centre_eV": -5.1, "lower_mark_eV": -6.4, "upper_mark_eV": -3.7}}, "states_at_the_fermi_level_per_eV_per_atom": 0.33, "mean_states_per_eV_per_atom_in_ranges_from_the_fermi_level": {"−1.5 to 0 eV": 0.37, "−0.3 to 0 eV": 0.39, "0 to 0.3 eV": 0.42, "0 to 1.5 eV": 0.54}, "shares_at_the_fermi_level_percent": {"Zr 4d": 46, "Y 4d": 15, "Au 5d": 9, "the rest": 30}, "states_at_the_fermi_level_per_eV_per_atom_of_its_element": {"Y 4d": 0.3, "Zr 4d": 0.89, "Au 5d": 0.042}}, "structure": {"cell": {"a": 3.642, "c": 8.92}, "sites": [["Y", "1a", 0, 0, 0], ["Zr", "1d", 0.5, 0.5, 0.5], ["Au", "2g", 0, 0, 0.3395], ["Au", "2h", 0.5, 0.5, 0.1741]], "relaxed_in": "r²SCAN", "starting_structure": "a calculated one from the Open Quantum Materials Database"}, "ground_state": {"method": "r²SCAN", "program": "our DFT code", "energy_above_hull_meV_per_atom": 4, "magnetic_order": "none"}, "notes_on_the_results": {"notes": ["Within 1.5 eV of the Fermi level the density of states, per eV and atom and averaged over about 0.1 eV, is highest (1.03) at +1.45 eV. Within 1.5 eV of the Fermi level it is lowest (0.26) at the lower end of that range."]}, "run_times": {"this_property": ["Our DFT code, r²SCAN single point with density of states (6 atoms, 400 k-points, 2,592-point k-mesh for the density of states): 37 s on 4 vCPUs (AMD EPYC)."]}}